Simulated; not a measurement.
{"formula": "Mg4Ta2O9", "space_group": "P-3c1", "property": "surface energy and band edges", "of": {"face": "(1 0 -1 0)", "termination": "Mg2O2, with O at 0.20 Å beneath it as cut"}, "method": {"name": "r²SCAN on a slab, with HSE06 for the band edges that are marked so", "program": "dft", "known_error": "In our tests on ten faces, ionisation energies were on average 0.4 eV off in HSE06 and 0.8 in r²SCAN, and up to 1.1 and 1.7 too low (MgO), and seven faces' affinities 0.3 and 0.4 eV off on average, and up to 0.9 and 1.2; the surface energy is untested."}, "notes": ["Those differ slightly, which adds to the error of any difference between the runs, and can by itself fail a check.", "The band edges are the crystal's own, and leave out the face's states in the gap.", "The cut breaks 22.1 Mg–O (2.02 to 2.19 Å) bonds per nm², for the two new faces together.", "The slab is bare and stoichiometric. A learned potential (PET-OMat) chose its cut and starting positions, from which r²SCAN relaxed it, with its middle held. A reconstruction may have been missed.", "The values leave out spin–orbit coupling.", "The remaining notes are on the crystal's structure and ground state.", "In a wide-gap oxide of Ti, V, Nb, Ta, Mo or W, the gap in r²SCAN is typically 0 to 15% below the measured edge of absorption, by our tests."], "values": {"surface_energy_J_per_m2": 1.36, "ionisation_energy_eV": 6.38, "electron_affinity_eV": 1.53, "ionisation_energy_hse06_eV": 7.15, "electron_affinity_hse06_eV": 1.17, "gap_at_face_eV": 4.63, "filled_surface_states_above_valence_top_eV": 0.23, "tensile_surface_stress_averaged_over_directions_N_per_m": -0.7, "outer_atoms_move_out_from_slab_middle_A": {"O": 0.0, "Mg": -0.26}}, "structure": {"cell": {"a": 5.156, "c": 14.03}, "sites": [["Mg", "4d", "1/3", "2/3", 0.0162], ["Mg", "4d", "1/3", "2/3", 0.3094], ["Ta", "4c", 0, 0, 0.1426], ["O", "6f", 0.2885, 0, 0.25], ["O", "12g", 0.0287, 0.3467, 0.9153]], "relaxed_in": "r²SCAN", "starting_structure": "a measured one from the Crystallography Open Database", "slab": {"atoms": 150, "thickness_A": 22.3, "surface_cell": {"a": 5.16, "b": 14.03, "gamma": 90.0}}}, "ground_state": {"method": "r²SCAN", "program": "dft", "energy_above_hull_meV_per_atom": 0, "magnetic_order": "none"}, "run_times": {"this_property": ["The learned potential PET-OMat, first guess at the structure, which DFT may not use (30 atoms): 9 s on 4 vCPUs (Intel Xeon).", "The learned potential PET-OMat, screening and relaxations of candidate slabs, 4 runs: from 1.7 min (at most 128 atoms, 1 face) to 6.5 min (at most 200 atoms, 4 faces) on 16 vCPUs (Intel Xeon), summing to 17 min.", "r²SCAN relaxation in a fixed cell, 6 runs (cell with vacuum): from 8 s (30 atoms, 16 k-points, 5 steps) to 2.1 min (150 atoms, 8 k-points, 6 steps) on 16 vCPUs (AMD EPYC), summing to 5.5 min.", "r²SCAN single point, 5 runs (30 atoms): from 9 s (32 k-points) to 22 s (48 k-points) on 4 vCPUs (AMD EPYC), summing to 68 s.", "r²SCAN single point, 7 runs (cell with vacuum): from 11 s (90 atoms, 3 k-points) to 69 s (150 atoms, 8 k-points) on 16 vCPUs (AMD EPYC), summing to 4.1 min.", "r²SCAN single point with band energies, 3 runs (cell with vacuum): from 19 s (60 atoms, 16 k-points, bands at 14 k-points) to 3.0 min (150 atoms, 8 k-points, bands at 18 k-points) on 16 vCPUs (AMD EPYC), summing to 5.5 min.", "r²SCAN single point with band energies (30 atoms, 36 k-points, bands at 1 k-point): 8 s on 4 vCPUs (AMD EPYC).", "HSE06 single point (30 atoms, 36 k-points): 16 s on 16 vCPUs (AMD EPYC).", "HSE06 single point, 2 runs (cell with vacuum): 48 s (30 atoms, 9 k-points) and 10 min (90 atoms, 3 k-points) on 16 vCPUs (AMD EPYC).", "HSE06 single point (90 atoms, 3 k-points, cell with vacuum): 10 min on 32 vCPUs (AMD EPYC).", "Together these used 17 vCPU-hours.", "These runs were for 3 cuts of its faces together."]}}